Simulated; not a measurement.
{"series": "Hf0.5Zr0.5O2 with n C on anion sites and n anion vacancies, in a cell of 32 formula units, stress-free", "what_changes": "the number n", "about": "These values are gathered from the members' own records, and the series may have further members that aren't given here. A pair of members is compared in the methods that have both. The methods disagree on it if two put it in opposite orders, each by more than any stated margin, and it's otherwise too close to tell if one is within that margin. Signs are counted likewise. A percentage is null where the mean size is within the margin. Agreement between methods doesn't show that they're right.", "quantities": [{"quantity": "the monoclinic (P2₁/c) phase's energy over the polar phase's, in meV per formula unit", "methods_and_checks": ["DFT, from structures that the learned potential PET-MAD proposed. Each semilocal functional has its own relaxations, and any other method is a single point on those of r²SCAN+rVV10. The nearest checks against measurements follow, for r²SCAN+rVV10. The tetragonal phase's energy over the monoclinic's at 0 K, against the heats of that change in hot HfO2 and ZrO2: 28% too high on 2 values (mark 30%); the change is 98% off. This missed our marks. Whether the dopants with which one lab found a high remanent polarisation (Y, La, Sr, Ba, Nd, Sm and Er) favour polar over monoclinic HfO2, at 6.25%, more than those with a low one (Al, Ga, In, Mg, Co and Ni): 42 of 42 pairs go the right way. This met our marks. The order within either group wasn't tested. Which way HfO2's phases move with more Y, Sr, Ba, Mg or Ce, against experiment: 5 of 6 go the right way. This met our marks. The wrong one is Mg's."], "members": [{"member": "n = 0 (Hf16Zr16O64)", "r²SCAN+rVV10": -38.9, "r²SCAN": -55.7, "PBEsol": -56.4, "LDA": -44.2, "HSE06": -65.6}, {"member": "n = 1 (Hf16Zr16CO62)", "r²SCAN+rVV10": -49.1, "r²SCAN": -66.2, "PBEsol": -66.5, "LDA": -53.9, "HSE06": -77.1}, {"member": "n = 2 (Hf16Zr16C2O60)", "r²SCAN": -50.0, "PBEsol": -50.5, "LDA": -36.5, "HSE06": -61.5}]}, {"quantity": "the tetragonal (P4₂/nmc) phase's energy over the polar phase's, in meV per formula unit", "methods_and_checks": ["DFT, from structures that the learned potential PET-MAD proposed. Each semilocal functional has its own relaxations, and any other method is a single point on those of r²SCAN+rVV10. The nearest checks against measurements follow, for r²SCAN+rVV10. The tetragonal phase's energy over the monoclinic's at 0 K, against the heats of that change in hot HfO2 and ZrO2: 28% too high on 2 values (mark 30%); the change is 98% off. This missed our marks. Whether the dopants with which one lab found a high remanent polarisation (Y, La, Sr, Ba, Nd, Sm and Er) favour polar over monoclinic HfO2, at 6.25%, more than those with a low one (Al, Ga, In, Mg, Co and Ni): 42 of 42 pairs go the right way. This met our marks. The order within either group wasn't tested. Which way HfO2's phases move with more Y, Sr, Ba, Mg or Ce, against experiment: 5 of 6 go the right way. This met our marks. The wrong one is Mg's."], "members": [{"member": "n = 0 (Hf16Zr16O64)", "r²SCAN+rVV10": 53.9, "r²SCAN": 56.4, "PBEsol": 50.5, "LDA": 39.2, "HSE06": 54.2}, {"member": "n = 1 (Hf16Zr16CO62)", "r²SCAN+rVV10": 26.0, "r²SCAN": 28.9, "PBEsol": 23.6, "LDA": 12.2, "HSE06": 27.9}, {"member": "n = 2 (Hf16Zr16C2O60)", "r²SCAN": 8.8, "PBEsol": 3.7, "LDA": -10.0, "HSE06": 7.5}]}, {"quantity": "the polar phase's gap, in eV", "methods_and_checks": ["DFT, from structures that the learned potential PET-MAD proposed. Each semilocal functional has its own relaxations, and any other method is a single point on those of r²SCAN+rVV10. The gap counts a defect's level. The nearest checks against measurements follow. The HSE06 gap, against a film of Hf0.5Zr0.5O2: 6% too high on 1 value (mark 10%). This met our marks."], "members": [{"member": "n = 0 (Hf16Zr16O64)", "r²SCAN+rVV10": 4.58, "r²SCAN": 4.58, "PBEsol": 4.03, "LDA": 4.05, "HSE06": 5.72}, {"member": "n = 1 (Hf16Zr16CO62)", "r²SCAN+rVV10": 2.89, "r²SCAN": 2.94, "PBEsol": 2.55, "LDA": 2.51, "HSE06": 3.7}, {"member": "n = 2 (Hf16Zr16C2O60)", "r²SCAN+rVV10": 2.59, "r²SCAN": 2.63, "PBEsol": 2.25, "LDA": 2.22, "HSE06": 3.35}], "agreement": {"margin": 0.03, "all methods": {"on_each_member's_sign": {"agree": 3, "disagree": 0}, "on_each_pair's_order": {"agree": 3, "disagree": 0}}, "r²SCAN against r²SCAN+rVV10": {"on_each_member's_sign": {"agree": 3, "disagree": 0}, "on_each_pair's_order": {"agree": 3, "disagree": 0}, "mean_difference": 0.03, "mean_absolute_difference_as_percent_of_the_mean_size": 0.9, "mean_absolute_difference_in_changes_between_members_as_percent_of_their_mean_size": 2.5}, "PBEsol against r²SCAN+rVV10": {"on_each_member's_sign": {"agree": 3, "disagree": 0}, "on_each_pair's_order": {"agree": 3, "disagree": 0}, "mean_difference": -0.41, "mean_absolute_difference_as_percent_of_the_mean_size": 12.2, "mean_absolute_difference_in_changes_between_members_as_percent_of_their_mean_size": 10.6}, "LDA against r²SCAN+rVV10": {"on_each_member's_sign": {"agree": 3, "disagree": 0}, "on_each_pair's_order": {"agree": 3, "disagree": 0}, "mean_difference": -0.427, "mean_absolute_difference_as_percent_of_the_mean_size": 12.7, "mean_absolute_difference_in_changes_between_members_as_percent_of_their_mean_size": 8.0}, "HSE06 against r²SCAN+rVV10": {"on_each_member's_sign": {"agree": 3, "disagree": 0}, "on_each_pair's_order": {"agree": 3, "disagree": 0}, "mean_difference": 0.903, "mean_absolute_difference_as_percent_of_the_mean_size": 26.9, "mean_absolute_difference_in_changes_between_members_as_percent_of_their_mean_size": 19.1}}}, {"quantity": "the barrier to uniform reversal by the tetragonal structure, in meV per formula unit", "methods_and_checks": ["DFT, from structures that the learned potential PET-MAD proposed. Each semilocal functional has its own relaxations, and any other method is a single point on those of r²SCAN+rVV10. A barrier is its top over the starting state, so it leaves out the larger climb from any lower structure on the way. Barriers have no measured values. The nearest checks against measurements follow, for r²SCAN+rVV10. The steepest slope of a uniform reversal's energy against its polarisation, on the route where it's least, against the coercive fields along c of (111) HfO2 films with Ce, Y or Zr: 7.7 times as large on 5 values (mark 50%). This missed our marks. Films switch by nuclei and moving walls."], "members": [{"member": "n = 0 (Hf16Zr16O64)", "r²SCAN+rVV10": 62.2, "r²SCAN": 61.1, "PBEsol": 59.2, "LDA": 56.9, "HSE06": 59.4}, {"member": "n = 1 (Hf16Zr16CO62)", "r²SCAN+rVV10": 34.8, "r²SCAN": 34.9, "PBEsol": 32.9, "LDA": 28.7, "HSE06": 33.6}, {"member": "n = 2 (Hf16Zr16C2O60)", "note": "No value, as the reversed state distorted past our own limits for counting it as that phase, or changed its variant."}], "agreement": {"margin": 2.0, "all methods": {"on_each_member's_sign": {"agree": 2, "disagree": 0}, "on_each_pair's_order": {"agree": 1, "disagree": 0}}, "r²SCAN against r²SCAN+rVV10": {"on_each_member's_sign": {"agree": 2, "disagree": 0}, "on_each_pair's_order": {"agree": 1, "disagree": 0}, "mean_difference": -0.5, "mean_absolute_difference_as_percent_of_the_mean_size": 1.2, "mean_absolute_difference_in_changes_between_members_as_percent_of_their_mean_size": 4.4}, "PBEsol against r²SCAN+rVV10": {"on_each_member's_sign": {"agree": 2, "disagree": 0}, "on_each_pair's_order": {"agree": 1, "disagree": 0}, "mean_difference": -2.45, "mean_absolute_difference_as_percent_of_the_mean_size": 5.1, "mean_absolute_difference_in_changes_between_members_as_percent_of_their_mean_size": 4.0}, "LDA against r²SCAN+rVV10": {"on_each_member's_sign": {"agree": 2, "disagree": 0}, "on_each_pair's_order": {"agree": 1, "disagree": 0}, "mean_difference": -5.7, "mean_absolute_difference_as_percent_of_the_mean_size": 11.8, "mean_absolute_difference_in_changes_between_members_as_percent_of_their_mean_size": 2.9}, "HSE06 against r²SCAN+rVV10": {"on_each_member's_sign": {"agree": 2, "disagree": 0}, "on_each_pair's_order": {"agree": 1, "disagree": 0}, "mean_difference": -2.0, "mean_absolute_difference_as_percent_of_the_mean_size": 4.1, "mean_absolute_difference_in_changes_between_members_as_percent_of_their_mean_size": 5.8}}}, {"quantity": "the barrier to uniform reversal across the cation planes, in meV per formula unit", "methods_and_checks": ["DFT, from structures that the learned potential PET-MAD proposed. Each semilocal functional has its own relaxations, and any other method is a single point on those of r²SCAN+rVV10. A barrier is its top over the starting state, so it leaves out the larger climb from any lower structure on the way. Barriers have no measured values. The nearest checks against measurements follow, for r²SCAN+rVV10. The steepest slope of a uniform reversal's energy against its polarisation, on the route where it's least, against the coercive fields along c of (111) HfO2 films with Ce, Y or Zr: 7.7 times as large on 5 values (mark 50%). This missed our marks. Films switch by nuclei and moving walls."], "members": [{"member": "n = 0 (Hf16Zr16O64)", "r²SCAN+rVV10": 148.2, "r²SCAN": 161.8, "PBEsol": 152.4, "LDA": 148.3, "HSE06": 181.5}, {"member": "n = 1 (Hf16Zr16CO62)", "r²SCAN+rVV10": 173.5, "r²SCAN": 184.8, "PBEsol": 172.9, "LDA": 171.7, "HSE06": 202.4}, {"member": "n = 2 (Hf16Zr16C2O60)", "note": "No value, as the reversed state distorted past our own limits for counting it as that phase, or changed its variant."}], "agreement": {"margin": 2.0, "all methods": {"on_each_member's_sign": {"agree": 2, "disagree": 0}, "on_each_pair's_order": {"agree": 1, "disagree": 0}}, "r²SCAN against r²SCAN+rVV10": {"on_each_member's_sign": {"agree": 2, "disagree": 0}, "on_each_pair's_order": {"agree": 1, "disagree": 0}, "mean_difference": 12.5, "mean_absolute_difference_as_percent_of_the_mean_size": 7.7, "mean_absolute_difference_in_changes_between_members_as_percent_of_their_mean_size": 9.1}, "PBEsol against r²SCAN+rVV10": {"on_each_member's_sign": {"agree": 2, "disagree": 0}, "on_each_pair's_order": {"agree": 1, "disagree": 0}, "mean_difference": 1.8, "mean_absolute_difference_as_percent_of_the_mean_size": 1.5, "mean_absolute_difference_in_changes_between_members_as_percent_of_their_mean_size": 19.0}, "LDA against r²SCAN+rVV10": {"on_each_member's_sign": {"agree": 2, "disagree": 0}, "on_each_pair's_order": {"agree": 1, "disagree": 0}, "mean_difference": -0.85, "mean_absolute_difference_as_percent_of_the_mean_size": 0.6, "mean_absolute_difference_in_changes_between_members_as_percent_of_their_mean_size": 7.5}, "HSE06 against r²SCAN+rVV10": {"on_each_member's_sign": {"agree": 2, "disagree": 0}, "on_each_pair's_order": {"agree": 1, "disagree": 0}, "mean_difference": 31.1, "mean_absolute_difference_as_percent_of_the_mean_size": 19.3, "mean_absolute_difference_in_changes_between_members_as_percent_of_their_mean_size": 17.4}}}, {"quantity": "the barrier on the lowest free path found, in meV per formula unit", "methods_and_checks": ["DFT, from structures that the learned potential PET-MAD proposed. Each semilocal functional has its own relaxations, and any other method is a single point on those of r²SCAN+rVV10. A barrier is its top over the starting state, so it leaves out the larger climb from any lower structure on the way. On a free path the rows of atoms needn't reverse in step, so its barrier depends on the cell's size. The main method is r²SCAN+rVV10. The other methods have only the saddle that is highest in the main one. Barriers have no measured values. The nearest checks against measurements follow, for r²SCAN+rVV10. The steepest slope of a uniform reversal's energy against its polarisation, on the route where it's least, against the coercive fields along c of (111) HfO2 films with Ce, Y or Zr: 7.7 times as large on 5 values (mark 50%). This missed our marks. Films switch by nuclei and moving walls."], "members": [{"member": "n = 0 (Hf16Zr16O64)", "r²SCAN+rVV10": 56.8, "r²SCAN": 61.4, "PBEsol": 56.3, "LDA": 55.9}, {"member": "n = 1 (Hf16Zr16CO62)", "r²SCAN+rVV10": 30.7, "r²SCAN": 30.9, "PBEsol": 28.4, "LDA": 26.6, "HSE06": 29.1}, {"member": "n = 2 (Hf16Zr16C2O60)", "note": "Not every route had a reversed state to search towards.", "r²SCAN+rVV10": 44.4, "r²SCAN": 41.8, "PBEsol": 44.3, "LDA": 47.3, "HSE06": 42.9}]}, {"quantity": "the polarisation that reverses by the tetragonal structure, in μC/cm²", "methods_and_checks": ["DFT, from structures that the learned potential PET-MAD proposed. Each semilocal functional has its own relaxations, and any other method is a single point on those of r²SCAN+rVV10. The nearest checks against measurements follow, for r²SCAN+rVV10. The polarisation by the tetragonal route, against spontaneous ones inferred from Y-doped HfO2 films: 12% off on 3 values (mark 20%). This met our marks. That polarisation, against √3 times the remanent one of (111) HfO2 films with Ce, Y or Zr: 2.1 times as large on 5 values (mark 20%); the changes are 46% off; 2 of 2 go the right way. This missed our marks. A remanent value counts only the part of a film that is polar and switches."], "members": [{"member": "n = 0 (Hf16Zr16O64)", "r²SCAN+rVV10": 53.8, "r²SCAN": 52.0, "PBEsol": 54.5, "LDA": 56.7}, {"member": "n = 1 (Hf16Zr16CO62)", "r²SCAN+rVV10": 47.0, "r²SCAN": 45.3, "PBEsol": 47.6, "LDA": 49.4}, {"member": "n = 2 (Hf16Zr16C2O60)", "note": "No value, as the reversed state distorted past our own limits for counting it as that phase, or changed its variant."}], "agreement": {"margin": 0.3, "all methods": {"on_each_member's_sign": {"agree": 2, "disagree": 0}, "on_each_pair's_order": {"agree": 1, "disagree": 0}}, "r²SCAN against r²SCAN+rVV10": {"on_each_member's_sign": {"agree": 2, "disagree": 0}, "on_each_pair's_order": {"agree": 1, "disagree": 0}, "mean_difference": -1.75, "mean_absolute_difference_as_percent_of_the_mean_size": 3.5, "mean_absolute_difference_in_changes_between_members_as_percent_of_their_mean_size": 1.5}, "PBEsol against r²SCAN+rVV10": {"on_each_member's_sign": {"agree": 2, "disagree": 0}, "on_each_pair's_order": {"agree": 1, "disagree": 0}, "mean_difference": 0.65, "mean_absolute_difference_as_percent_of_the_mean_size": 1.3, "mean_absolute_difference_in_changes_between_members_as_percent_of_their_mean_size": 1.5}, "LDA against r²SCAN+rVV10": {"on_each_member's_sign": {"agree": 2, "disagree": 0}, "on_each_pair's_order": {"agree": 1, "disagree": 0}, "mean_difference": 2.65, "mean_absolute_difference_as_percent_of_the_mean_size": 5.3, "mean_absolute_difference_in_changes_between_members_as_percent_of_their_mean_size": 7.4}}}, {"quantity": "the polarisation that reverses across the cation planes, in μC/cm²", "methods_and_checks": ["DFT, from structures that the learned potential PET-MAD proposed. Each semilocal functional has its own relaxations, and any other method is a single point on those of r²SCAN+rVV10. The nearest checks against measurements follow, for r²SCAN+rVV10. The polarisation by the tetragonal route, against spontaneous ones inferred from Y-doped HfO2 films: 12% off on 3 values (mark 20%). This met our marks. That polarisation, against √3 times the remanent one of (111) HfO2 films with Ce, Y or Zr: 2.1 times as large on 5 values (mark 20%); the changes are 46% off; 2 of 2 go the right way. This missed our marks. A remanent value counts only the part of a film that is polar and switches."], "members": [{"member": "n = 0 (Hf16Zr16O64)", "r²SCAN+rVV10": 67.3, "r²SCAN": 68.5, "PBEsol": 67.0, "LDA": 66.7}, {"member": "n = 1 (Hf16Zr16CO62)", "r²SCAN+rVV10": 74.0, "r²SCAN": 75.0, "PBEsol": 73.7, "LDA": 74.0}, {"member": "n = 2 (Hf16Zr16C2O60)", "note": "No value, as the reversed state distorted past our own limits for counting it as that phase, or changed its variant."}], "agreement": {"margin": 0.3, "all methods": {"on_each_member's_sign": {"agree": 2, "disagree": 0}, "on_each_pair's_order": {"agree": 1, "disagree": 0}}, "r²SCAN against r²SCAN+rVV10": {"on_each_member's_sign": {"agree": 2, "disagree": 0}, "on_each_pair's_order": {"agree": 1, "disagree": 0}, "mean_difference": 1.1, "mean_absolute_difference_as_percent_of_the_mean_size": 1.6, "mean_absolute_difference_in_changes_between_members_as_percent_of_their_mean_size": 3.0}, "PBEsol against r²SCAN+rVV10": {"on_each_member's_sign": {"agree": 2, "disagree": 0}, "on_each_pair's_order": {"agree": 1, "disagree": 0}, "mean_difference": -0.3, "mean_absolute_difference_as_percent_of_the_mean_size": 0.4, "mean_absolute_difference_in_changes_between_members_as_percent_of_their_mean_size": 0.0}, "LDA against r²SCAN+rVV10": {"on_each_member's_sign": {"agree": 2, "disagree": 0}, "on_each_pair's_order": {"agree": 1, "disagree": 0}, "mean_difference": -0.3, "mean_absolute_difference_as_percent_of_the_mean_size": 0.4, "mean_absolute_difference_in_changes_between_members_as_percent_of_their_mean_size": 9.0}}}]}